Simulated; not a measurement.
{"formula": "WMo", "space_group": "P4/nmm", "property": "plasma frequency and Fermi velocity", "method": {"name": "r²SCAN", "program": "The DFT code and BoltzTraP2 26.3.1", "known_error": "In our tests on 28 metals, its plasma frequencies missed the measured ones by 13% in the median and were mostly too high, most of all in the magnets Fe and FeSn, at 1.7 and 2.6 times the measured."}, "notes": ["BoltzTraP2 interpolated the bands from 6930 irreducible k-points. The sums over the Fermi surface are at 300 K, without spin–orbit coupling. The plasma frequency is Drude's, unscreened. All electrons are taken to have one mean free path λ, which isn't calculated. Correlations that make electrons heavier are left out."], "values": {"plasma_frequency_eV": 7.3, "rms_fermi_velocity_1e5_m_per_s": 8.72, "resistivity_times_mean_free_path_1e-16_ohm_m2": 8.82, "lowest_plasma_frequency_eV": 7.27, "highest_plasma_frequency_eV": 7.35, "resistivity_times_mean_free_path_along_best_axis_1e-16_ohm_m2": 8.5, "resistivity_times_mean_free_path_along_worst_axis_1e-16_ohm_m2": 8.99}, "structure": {"origin_choice": 2, "cell": {"a": 4.469, "c": 6.321}, "sites": [["W", "2a", 0.75, 0.25, 0], ["W", "2c", 0.25, 0.25, 0.2512], ["Mo", "2b", 0.75, 0.25, 0.5], ["Mo", "2c", 0.25, 0.25, 0.7499]], "relaxed_in": "r²SCAN", "starting_structure": "a calculated one from the Alexandria database"}, "ground_state": {"method": "r²SCAN", "program": "dft", "energy_above_hull_meV_per_atom": 7, "magnetic_order": "none"}, "notes_on_the_results": {"notes": ["The plasma frequency is 7.27 eV in the ab plane and 7.35 along c, with a root mean square of 7.30. On their own k-mesh, these sums have 0.42 states per eV and atom at the Fermi level.", "The resistivity times λ is 8.99 × 10⁻¹⁶ Ω m² in the ab plane and 8.50 along c, with a harmonic mean of 8.82.", "The remaining notes are on the crystal's structure and ground state.", "The crystal lies 7 meV per atom above another structure of this formula, one from OQMD in space group Pm-3m."]}, "run_times": {"this_property": ["r²SCAN single point with band energies, 2 runs (8 atoms, 392 k-points): 14 s (bands at 72 k-points) and 22 s (bands at 168 k-points) on 4 vCPUs (AMD EPYC).", "r²SCAN single point with band energies, 14 runs (8 atoms, 392 k-points): from 8 s (bands at 320 k-points) to 27 s (bands at 1,260 k-points) on 16 vCPUs (AMD EPYC), summing to 3.9 min.", "BoltzTraP2, band interpolation and Boltzmann transport, 5 runs (8 atoms): from 15 s (8 bands, 72 irreducible k-points) to 63 s (9 bands, 2,520 irreducible k-points) on 4 vCPUs (AMD EPYC), summing to 2.4 min.", "BoltzTraP2, band interpolation and Boltzmann transport (8 atoms, 9 bands, 6,930 irreducible k-points): 4.7 min on 32 vCPUs (AMD EPYC).", "Together these used 3.7 vCPU-hours."]}}